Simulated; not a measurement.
{"formula": "La5ZnTe4", "space_group": "I4/m", "property": "surface energy and work function", "of": {"face": "(3 1 0)", "termination": "La5ZnTe4, with La5ZnTe4 at 3.21 Å beneath it as cut"}, "method": {"name": "r²SCAN+rVV10 on a slab", "program": "dft", "known_error": "In our r²SCAN tests, work functions were 0.2 eV too low on average and up to 0.7 (37 faces of 16 crystals), and five elements' mean surface energies within 21% of measurement; compounds' are untested."}, "notes": ["The surface stress is rough: in our test on one face of a metal, it went from 0.8 to 1.9 N/m with the mesh and the thickness.", "The cut breaks 7.7 La–Te (3.22 to 3.26 Å) and 1.9 La–Zn (3.11 Å) bonds per nm², for the two new faces together.", "The slab is bare and stoichiometric. A learned potential (PET-OMat) chose its cut and starting positions, from which r²SCAN+rVV10 relaxed it. A reconstruction may have been missed, and no other thickness was tried.", "The values leave out spin–orbit coupling."], "values": {"surface_energy_J_per_m2": 0.64, "work_function_eV": 3.04, "tensile_surface_stress_averaged_over_directions_N_per_m": 1.0, "outer_atoms_move_out_from_slab_middle_A": {"La": {"least": -0.29, "greatest": -0.14}, "Te": 0.22, "Zn": -0.14}}, "structure": {"cell": {"a": 10.152, "c": 6.431}, "sites": [["La", "2a", 0, 0, 0], ["La", "8h", 0.2103, 0.4018, 0], ["Zn", "2b", 0, 0, 0.5], ["Te", "8h", 0.0951, 0.6968, 0]], "relaxed_in": "r²SCAN+rVV10", "starting_structure": "a calculated one from the Alexandria database", "slab": {"atoms": 40, "thickness_A": 12.8, "surface_cell": {"a": 6.43, "b": 16.37, "gamma": 78.7}}}, "ground_state": {"method": "r²SCAN+rVV10", "program": "dft", "energy_above_hull_meV_per_atom": 11, "magnetic_order": "none"}, "run_times": {"this_property": ["The learned potential PET-OMat, first guess at the structure, which DFT may not use (10 atoms): 8 s on 4 vCPUs (AMD EPYC).", "The learned potential PET-OMat, screening and relaxations of candidate slabs, 3 runs (at most 112 atoms): from 39 s (1 face) to 3.1 min (14 faces) on 16 vCPUs (AMD EPYC), summing to 4.6 min.", "r²SCAN+rVV10 relaxation in a fixed cell, 5 runs (cell with vacuum): from 25 s (20 atoms, 36 k-points, 4 steps) to 3.4 min (60 atoms, 12 k-points, 5 steps) on 16 vCPUs, summing to 12 min.", "r²SCAN+rVV10 single point, 9 runs: from 57 s (10 atoms, 756 k-points) to 3.3 min (60 atoms, 27 k-points, cell with vacuum) on 16 vCPUs, summing to 16 min.", "Together these used 8.5 vCPU-hours.", "These runs were for 5 cuts of its faces together."]}}